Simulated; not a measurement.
{"formula": "Rb2MoI5Br", "space_group": "Fmm2", "property": "band gap", "method": {"name": "HSE06, without phonons or spin–orbit coupling", "program": "dft", "known_error": "In our one test on a magnet of a 4d or 5d metal HSE06's gap was about 2 eV wider than the measured one, and in 44 magnetic insulators of 3d metals it missed by 0.7 eV on average."}, "notes": ["Whether the gap is direct is judged in the zone of the magnetic cell, which is twice as large as the crystal's primitive cell and folds its bands.", "Spin–orbit coupling, which is left out, may narrow or close this gap.", "In our tests on 207 iodides, it took 0.2 eV off the gap in the median, and up to 0.5.", "HSE06 with spin–orbit coupling isn't set up here for magnets.", "An atomic sphere holds only a third to three quarters of a 4d or 5d ion's spin.", "The remaining notes are on the crystal's structure and ground state.", "r²SCAN+U+rVV10 can choose the wrong magnetic order, or give one to a crystal that really has none."], "caution": "The crystal's structure or ground state is in some doubt; see the notes after the results.", "structure": {"cell": {"a": 10.854, "b": 12.203, "c": 10.506}, "sites": [["Rb", "8b", 0.25, 0.25, 0], ["Mo", "4a", 0, 0, 0.244], ["I", "4a", 0, 0, 0.5138], ["I", "8c", 0, 0.2321, 0.2485], ["I", "8d", 0.2429, 0, 0.7563], ["Br", "4a", 0, 0, 0.0011]], "relaxed_in": "r²SCAN+U+rVV10 (U = 2.7 eV on Mo)", "starting_structure": "a calculated one from the Alexandria database"}, "values": {"band_gap_eV": 0.17, "gap_type": "direct", "least_direct_gap_eV": 0.17, "band_gap_with_spin_orbit_eV": null, "sizes_of_the_largest_moments_within_atomic_spheres_μB": {"Mo": 1.69}}, "ground_state": {"method": "r²SCAN+U+rVV10", "program": "dft", "energy_above_hull_meV_per_atom": 56, "band_gap_eV": 0.09, "band_gap_with_spin_orbit_eV": 0.0, "magnetic_order": "antiferromagnetic", "kind_of_order_is_decided_in_this_method": false}, "notes_on_the_results": {"notes": ["The remaining notes are on the crystal's structure and ground state.", "The crystal's relaxation began in space group I4mm with 9 atoms in the primitive cell, and didn't keep that symmetry.", "The magnetic order is undecided, since the lowest states are too close to rank with confidence.", "Against the structure on which the magnetic orders were first compared, the lowest one's relaxation strains the crystal by up to 6.7% and shifts atoms by up to 0.18 Å.", "The gap in r²SCAN+U+rVV10 may be too narrow, but a U on Mo or W can also open a gap in a crystal that is really a metal."]}, "run_times": {"this_property": ["HSE06 single point with band energies, 5 runs (18 atoms, 16 k-points, spin-polarised): from 82 s (bands at 4 k-points) to 2.8 min (bands at 8 k-points) on 32 vCPUs (Intel Xeon), summing to 12 min.", "PBEsol+U single point, 6 runs (18 atoms, 4 k-points, spin-polarised): 9 to 21 s each on 4 vCPUs (Intel Xeon), summing to 80 s.", "PBEsol+U search for the lowest filling of the orbitals (18 atoms, 4 k-points, spin-polarised, light settings): 9 s on 4 vCPUs (Intel Xeon).", "Together these used 6.3 vCPU-hours."]}}